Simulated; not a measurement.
{"formula": "Pr4Bi3", "space_group": "I-43d", "property": "Bader charges", "method": {"name": "r²SCAN+rVV10, with Bader's analysis of the density", "program": "our DFT code", "known_error": "In our tests on ten compounds of lanthanides with 4f in the core, our DFT code's charge on the lanthanide was 0.03 to 0.08 e higher than VASP's, and no other element's differed by more."}, "notes": ["A Bader charge is not an oxidation state: in a salt it's usually smaller, and in an alloy it also counts how the atoms share the space.", "Our own script averages the atoms' charges, and gives any maximum of the density on a bond between two like atoms of a non-metal or metalloid to those atoms.", "Electrons between the atoms, as in an electride, count as an atom's unless the density has a maximum there.", "The values leave out spin–orbit coupling.", "The remaining notes are on the crystal's structure and ground state.", "Pr is calculated as trivalent, with its 4f electrons held in the core, so their moment and levels are left out. Its PAW file is pslibrary's, regenerated with an added f projector that was set by agreement with VASP.", "The ground state's values with spin–orbit coupling are our DFT code's without it, plus the changes that VASP finds in r²SCAN, since our DFT code can't add it with our PAW files that hold 4f electrons in the core."], "caution": "The crystal's structure or ground state is in some doubt; see the notes after the results.", "values": {"mean_charges_e": {"Pr": 1.27, "Bi": -1.69}, "mean_basin_volumes_Å3": {"Pr": 25.1, "Bi": 43.0}}, "structure": {"cell": {"a": 9.72}, "sites": [["Pr", "16c", 0.0708, 0.0708, 0.0708], ["Bi", "12a", 0.375, 0, 0.25]], "relaxed_in": "r²SCAN+rVV10", "starting_structure": "a calculated one from the Materials Project"}, "ground_state": {"method": "r²SCAN+rVV10", "program": "our DFT code", "energy_above_hull_meV_per_atom": 23, "magnetic_order_without_4f_moments": "ferromagnetic"}, "notes_on_the_results": {"notes": ["The remaining notes are on the crystal's structure and ground state.", "DFT often gives a metal weak moments, outside its 4f shells, that the real one lacks, so this one's may not be real."]}, "run_times": {"this_property": ["Our DFT code, r²SCAN+rVV10 single point with Bader charges, 2 runs (14 atoms, 6×6×6 k-mesh, spin-polarised): 69 to 87 s each on 16 vCPUs (AMD EPYC)."]}}